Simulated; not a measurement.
{"formula": "Rb2Cr3As3", "space_group": "Amm2", "property": "orbital make-up of the electronic states", "method": {"name": "r²SCAN, with Löwdin's projections of the states", "program": "our DFT code", "known_error": "In our tests on 61 crystals, our DFT code and VASP agreed within 0.05 eV on a centre and 1 point on a share nine times in ten, but another choice of orbitals often changes a share by 10 to 60% of itself, and typically moves a centre by 0.1 eV, or by 0.3 for an early metal's d and 0.7 for a metal's p."}, "notes": ["Our DFT code projects the states on free atoms' orbitals, made orthogonal by Löwdin's method, and our own script averages over energy, so counts and shares are approximate.", "A shell's centre is the mean energy of the middle 80% of its filled states, over all its element's atoms, and its marks are the means around their 10% and 90% points. Its count includes its share of the bonds, so a formally empty shell has one too.", "Energies are from the Fermi level, and states are counted down to −17 eV. A shell may have gaps between its marks, so its centre is a mean and needn't be a level. Weight in a distant band can pull a mark far out, and the centre too.", "Densities of states are of both spins, and are converged to about 5%, except beside narrow peaks and in dips. Those at the Fermi level are averaged over about 0.1 eV, so beside a steep edge they take in its tail.", "The empty d shell of Rb isn't projected on, though those of Ca, Sr and Ba are. So the other atoms' figures take in part of that weight, and can read up to about a fifth higher than they would beside one of those three.", "The rest of the states lies in shells that aren't named, such as most elements' outer s, or in no orbital, as between the atoms. Most metals' empty p shells aren't projected on, so their neighbours' counts and shares take in part of that weight.", "These states are calculated without spin–orbit coupling, which would split Rb 4p.", "The remaining notes are on the crystal's structure and ground state.", "r²SCAN puts the magnetic metals Cr, Fe and Co too low in energy beside many of their compounds, so one that has been made can seem unstable, most of all where that element is among its competing phases.", "r²SCAN can give a metal moments that are too large, or that the real one lacks, and can choose the wrong order.", "r²SCAN's large moments on Cr made several metals' volumes over 5% too large in our tests."], "caution": "The crystal's structure or ground state is in some doubt; see the notes after the results.", "values": {"filled_shells": {"Rb 4p": {"electrons_per_atom": 6.0, "centre_eV": -12.45, "lower_mark_eV": -12.8, "upper_mark_eV": -12.0}, "Cr 3d": {"electrons_per_atom": 5.0, "centre_eV": -2.07, "lower_mark_eV": -4.1, "upper_mark_eV": -0.7}, "As 4s": {"electrons_per_atom": 1.7, "centre_eV": -10.71, "lower_mark_eV": -11.7, "upper_mark_eV": -7.4}, "As 4p": {"electrons_per_atom": 4.0, "centre_eV": -2.58, "lower_mark_eV": -4.4, "upper_mark_eV": -0.9}}, "states_at_the_fermi_level_per_eV_per_atom": 0.22, "mean_states_per_eV_per_atom_in_ranges_from_the_fermi_level": {"−1.5 to 0 eV": 0.77, "−0.3 to 0 eV": 0.32, "0 to 0.3 eV": 0.3, "0 to 1.5 eV": 0.39}, "shares_at_the_fermi_level_percent": {"Cr 3d": 57, "As 4p": 32, "As 4s": 1, "the rest": 9}, "states_at_the_fermi_level_per_eV_per_atom_of_its_element": {"Cr 3d": 0.33, "As 4s": 0.007, "As 4p": 0.19}}, "structure": {"cell": {"a": 4.393, "b": 10.475, "c": 17.835}, "sites": [["Rb", "2a", 0, 0, 0], ["Rb", "2b", 0.5, 0, 0.2105], ["Rb", "4d", 0, 0.192, 0.8062], ["Cr", "2a", 0, 0, 0.621], ["Cr", "2b", 0.5, 0, 0.4574], ["Cr", "4d", 0, 0.143, 0.4916], ["Cr", "4e", 0.5, 0.147, 0.5905], ["As", "2a", 0, 0, 0.3771], ["As", "2b", 0.5, 0, 0.7023], ["As", "4d", 0, 0.2489, 0.6194], ["As", "4e", 0.5, 0.2463, 0.4604]], "relaxed_in": "r²SCAN", "starting_structure": "a calculated one from the Materials Cloud three-dimensional crystals database, as copied in the data set Massive Atomic Diversity"}, "ground_state": {"method": "r²SCAN", "program": "our DFT code", "energy_above_hull_meV_per_atom": 10, "magnetic_order": "ferrimagnetic"}, "notes_on_the_results": {"notes": ["Within 1.5 eV of the Fermi level the density of states, per eV and atom and averaged over about 0.1 eV, is highest (1.59) at −1.25 eV. It stays above half of that from −1.58 to −0.88 eV, which reaches beyond those 1.5 eV. Within 1.5 eV of the Fermi level it is lowest (0.22) at the Fermi level.", "The remaining notes are on the crystal's structure and ground state.", "The crystal's relaxation began in space group P-6m2 with 16 atoms in the primitive cell, and didn't keep that symmetry.", "A non-collinear magnetic order, of which none was calculated, is likely to be lower."]}, "run_times": {"this_property": ["Our DFT code, r²SCAN single point with density of states (16 atoms, 128 k-points, 960-point k-mesh for the density of states, spin-polarised): 5.7 min on 16 vCPUs (AMD EPYC)."]}}